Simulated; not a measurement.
{"formula": "InF3", "space_group": "Pnma", "property": "electric field gradients and quadrupole couplings", "method": {"name": "r²SCAN", "program": "dft", "known_error": "In our tests on 74 crystals, 83 quadrupole couplings of various elements lay typically 10% from the measured ones, and within 25% four times in five, though small ones can be far off."}, "notes": ["The gradients are for atoms at rest. Vzz is the tensor's principal value of largest size. A coupling is the size of eQVzz/h, for the isotope's tabulated quadrupole moment Q (Stone, IAEA, INDC(NDS)-0833, 2021). A site's number counts its element's sites in the structure's order.", "Spin–orbit coupling is left out, which can move the gradients at and beside In. In our tests it moved some heavy elements' by next to nothing, and Bi's in Bi₂Se₃ by over half.", "The remaining notes are on the crystal's structure and ground state.", "The gap of a halide in r²SCAN is typically 25 to 35% too narrow, by our tests."], "values": {"sites": {"In": {"Vzz_1e21_V_per_m2": -8.39, "asymmetry": 0.59, "Vzz_axis": "along a", "isotope": "115In", "quadrupole_coupling_size_MHz": 157, "highest_NQR_line_MHz": 25.4}, "F1": {"Vzz_1e21_V_per_m2": 12.6, "asymmetry": 0.47}, "F2": {"Vzz_1e21_V_per_m2": -9.59, "asymmetry": 0.27}}}, "structure": {"cell": {"a": 5.641, "b": 6.826, "c": 4.752}, "sites": [["In", "4c", 0.1319, 0.25, 0.0384], ["F", "4c", 0.4612, 0.25, 0.8524], ["F", "8d", 0.1604, 0.5688, 0.8324]], "relaxed_in": "r²SCAN", "starting_structure": "a calculated one from the Open Quantum Materials Database"}, "ground_state": {"method": "r²SCAN", "program": "dft", "energy_above_hull_meV_per_atom": 20, "magnetic_order": "none"}, "notes_on_the_results": {"notes": ["By Löwdin's projections, In's p orbital along the axis of Vzz holds 0.34 electrons, and the two across it 0.32 each on average. These counts move charge from anions to cations, so they compare only between sites with like neighbours, and to about 0.03 electron. In our tests an imbalance of under 0.2 electron followed the gradient poorly.", "The remaining notes are on the crystal's structure and ground state.", "The crystal lies 20 meV per atom above another structure of this formula, a measured one (COD 1535574) in space group R-3c."]}, "run_times": {"this_property": ["r²SCAN single point with electric field gradients (16 atoms, 200 k-points): 10 s on 4 vCPUs (AMD EPYC).", "r²SCAN single point (16 atoms, 200 k-points): 27 s on 4 vCPUs (Intel Xeon).", "Together these used 2.5 vCPU-minutes."]}}